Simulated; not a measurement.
{"formula": "Rb3PdF5", "space_group": "P4/mbm", "property": "Bader charges", "method": {"name": "r²SCAN, with Bader's analysis of the density", "program": "our DFT code", "known_error": "In our tests on over 100 crystals, our DFT code's and VASP's mean charges of an element differed by 0.01 e in the median, and by about 0.3 e at most, in perchlorates, where our DFT code's match a calculation with all the electrons."}, "notes": ["Sites are numbered by element in the order of the structure's list, and are given only where an element's atoms differ by 0.05 e or more.", "A Bader charge is not an oxidation state: in a salt it's usually smaller, and in an alloy it also counts how the atoms share the space.", "Our own script averages the atoms' charges, and gives any maximum of the density on a bond between two like atoms of a non-metal or metalloid to those atoms.", "The remaining notes are on the crystal's structure and ground state.", "In our tests on compounds of Rh, Ir, Pd, Pt or Au with oxygen or a halogen, the gap in r²SCAN was typically 30 to 50% narrower than HSE06's, which may itself be too wide."], "values": {"mean_charges_e": {"Rb": 0.9, "Pd": 1.04, "F": -0.75}, "charges_of_unlike_sites_e": {"F1": -0.88, "F2": -0.71}, "mean_basin_volumes_Å3": {"Rb": 25.1, "Pd": 20.5, "F": 16.1}}, "structure": {"cell": {"a": 7.404, "c": 6.423}, "sites": [["Rb", "2a", 0, 0, 0], ["Rb", "4h", 0.1724, 0.6724, 0.5], ["Pd", "2d", 0, 0.5, 0], ["F", "2b", 0, 0, 0.5], ["F", "8k", 0.3652, 0.8652, 0.2119]], "relaxed_in": "r²SCAN", "starting_structure": "a calculated one from the Materials Project"}, "ground_state": {"method": "r²SCAN", "program": "our DFT code", "energy_above_hull_meV_per_atom": 8, "magnetic_order": "none"}, "run_times": {"this_property": ["Our DFT code, r²SCAN single point with Bader charges (18 atoms, 108 k-points): 14 s on 4 vCPUs (AMD EPYC)."]}}